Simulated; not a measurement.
{"formula": "TiSn(BO3)2", "space_group": "R-3", "property": "dielectric response", "method": {"name": "r²SCAN perturbation theory, at 0 K", "program": "dft", "known_error": "In our tests against measurements, in r²SCAN, electronic permittivities over 5, in transition metals' compounds, were typically 16% too high (12 crystals)."}, "notes": ["The indices and the reflectance, at normal incidence, hold well below the gap and above the vibrations, and the polarisability is by Clausius and Mossotti's relation. A single permittivity is a mean over directions, and the single index and the reflectance follow from the mean electronic permittivity. The principal indices are listed lowest first, and the birefringence is their spread.", "Tensors have x along a and y in the plane of a and b, and a Born tensor is that of the atom at its site's listed position, with a row for each direction of the field.", "The listed frequencies are harmonic, at Γ and transverse, with each degenerate set given once, and a negative one is imaginary. Stability away from Γ wasn't calculated.", "The values leave out spin–orbit coupling.", "The remaining notes are on the crystal's structure and ground state.", "The gap in r²SCAN is typically 20 to 30% too narrow, by our tests."], "caution": "Some of these results are doubtful; see the notes after them.", "structure": {"cell": {"a": 4.898, "c": 16.073}, "sites": [["Ti", "3a", 0, 0, 0], ["Sn", "3b", 0, 0, 0.5], ["B", "6c", 0, 0, 0.264], ["O", "18f", 0.0266, 0.4233, 0.4048]], "relaxed_in": "r²SCAN", "starting_structure": "a calculated one, made by putting other elements into a structure from the Materials Project or the Crystallography Open Database and relaxing it with the learned potential PET-OMat"}, "values": {"static_permittivity": null, "electronic_permittivity": 5.33, "ionic_permittivity": null, "refractive_index": 2.31, "principal_refractive_indices": [2.272, 2.327, 2.327], "birefringence": 0.055, "reflectance_below_the_gap": 0.157, "electronic_polarisability_Å3_per_formula_unit": 15.7, "static_permittivity_tensor": null, "electronic_permittivity_tensor": [[5.42, 0, 0], [0, 5.42, 0], [0, 0, 5.16]], "born_charges_e": [{"site": "Ti", "mean": 6.19, "tensor": [[6.25, 0.07, 0], [-0.07, 6.25, 0], [0, 0, 6.09]]}, {"site": "Sn", "mean": 3.86, "tensor": [[3.56, -0.16, 0], [0.16, 3.56, 0], [0, 0, 4.47]]}, {"site": "B", "mean": 2.69, "tensor": [[3.69, 0.13, 0], [-0.13, 3.69, 0], [0, 0, 0.68]]}, {"site": "O", "mean": -2.57, "tensor": [[-3.14, -0.59, -1.23], [-0.54, -2.58, 0.39], [-1.14, 0.47, -1.99]]}], "infrared_active_frequencies_cm-1": [-82, 65, 180, 219, 304, 372, 592, 691, 969, 1198], "permittivity_that_each_adds": null, "other_optical_frequencies_cm-1": [182, 250, 373, 412, 616, 722, 994, 1222], "highest_polar_longitudinal_frequency_cm-1": 1351}, "ground_state": {"method": "r²SCAN", "program": "dft", "energy_above_hull_meV_per_atom": 66, "magnetic_order": "none"}, "notes_on_the_results": {"notes": ["The static permittivity is too unsure to count as a result. A vibration at Γ is imaginary, at 82i cm⁻¹, so in r²SCAN the crystal would distort, unless zero-point motion or heat holds it. The ions' response holds only at a minimum. Moving the atoms along the vibration at 82i cm⁻¹ would lower the space group to R3. From the electrons and the real vibrations alone, the static permittivity would be 59.2 in the plane of a and b and 9.93 along c, with a mean of 42.8. That leaves out a polar vibration that came out imaginary or at zero, so a real crystal's value may be far higher for a field along that vibration's dipole.", "The lowest optical vibration's kinetic energy is 49% O and 44% Sn, and the highest one's 75% B and 25% O.", "The structure's symmetry forbids piezoelectricity."]}, "run_times": {"this_property": ["r²SCAN DFPT Γ-point phonons, permittivity and Born charges with their ground state (10 atoms, 196 k-points, further k-points of its own for the field's response): 23 s on 16 vCPUs (Intel Xeon)."]}}